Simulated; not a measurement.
{"formula": "LuPd", "space_group": "Pm-3m", "property": "relaxed structure and ground state", "method": {"name": "r²SCAN0", "program": "dft", "in_general": "The crystal is relaxed with density functional theory in a plane-wave PAW code, using r²SCAN0, a hybrid of r²SCAN with a quarter of exact exchange, with spin. DFT starts from a learned potential's guess (PET-MAD or PET-OMat) where that lies near the starting structure, and from the starting structure too where the guess goes far. A few collinear magnetic orders are tried wherever a moment survives, and the relaxation keeps the starting symmetry unless such an order lowers it. All this is at 0 K, for perfectly ordered crystals, without zero-point energy, spin–orbit coupling, a Hubbard U or long-range dispersion forces. Here r²SCAN relaxes each crystal first and searches its magnetic orders. r²SCAN0 then relaxes it again on a coarser k-mesh, and its energy is corrected to the usual mesh by the change that r²SCAN shows between the two. In HSE06, where we tested it, that leaves an error of about 2 meV per atom in an insulator, and up to 20 in a metal. Where both functionals give a crystal no moments and a gap of over 0.15 eV, and r²SCAN shows that the coarser mesh displaces its structure, that is corrected in the same way."}, "notes": ["r²SCAN0 began from r²SCAN's result, and ran on a coarser k-mesh. Its energy is corrected to the usual mesh by the change that r²SCAN shows between the two, which in a metal leaves it uncertain by 5 to 20 meV per atom."], "structure": {"cell": {"a": 3.424}, "sites": [["Lu", "1a", 0, 0, 0], ["Pd", "1b", 0.5, 0.5, 0.5]], "relaxed_in": "r²SCAN0", "starting_structure": "a measured one from the Crystallography Open Database", "before_relaxation": {"space_group": "Pm-3m", "cell": {"a": 3.422}, "sites": [["Lu", "1a", 0, 0, 0], ["Pd", "1b", 0.5, 0.5, 0.5]]}}, "values": {"volume_Å3_per_atom": 20.07, "density_g_per_cm3": 11.64, "formation_energy_eV_per_atom": -1.034, "band_gap_eV": 0.0, "magnetic_order": "none"}, "measured": ["Measured at an unlisted temperature: a = 3.422 Å (Walter and Wohlleben, Physical Review B 35, 3576, 1987; COD 1523057). The relaxed volume is 0.2% larger."], "notes_on_the_results": {"notes": ["Relaxed LuPd: space group Pm-3m, 2 atoms in the primitive cell, 20.07 Å³ per atom, 11.64 g/cm³", "Neighbours: Lu has 8 Pd at 2.97 Å and 6 Lu at 3.42 Å. Pd has 8 Lu at 2.97 Å and 6 Pd at 3.42 Å.", "Formation energy: −1.034 eV per atom, from hcp Lu (space group P6_3/mmc, ferromagnetic in the lowest state that our search found in r²SCAN0, unlike the real metal) and fcc Pd (space group Fm-3m, ferromagnetic in the lowest state that our search found in r²SCAN0, unlike the real metal).", "Magnetism: no moments. No lower state with moments came from a search in r²SCAN, or from a start with high spins in r²SCAN0.", "r²SCAN had relaxed the crystal to 19.93 Å³ per atom.", "Band gap (r²SCAN0): none, so it is a metal."]}, "run_times": {"this_calculation": ["r²SCAN single point, 6 runs (2 atoms): from 2 s (256 k-points, spin-polarised) to 4 s (5,324 k-points) on 4 vCPUs (AMD EPYC), summing to 18 s.", "r²SCAN relaxation, 2 runs (2 atoms, 5 steps): 4 s (2,916 k-points) and 7 s (5,324 k-points) on 4 vCPUs (AMD EPYC).", "r²SCAN0 single point, 3 runs (2 atoms, 1,024 k-points): from 33 s to 78 s (spin-polarised) on 16 vCPUs, summing to 3.0 min.", "r²SCAN0 relaxation (2 atoms, 1,024 k-points, 4 steps): 84 s on 16 vCPUs (AMD EPYC).", "Together these used 72 vCPU-minutes."]}}